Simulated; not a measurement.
{"formula": "Ti4Ru7Ge6", "space_group": "Im-3m", "property": "Mössbauer parameters", "of": {"nucleus": "99Ru"}, "method": {"name": "r²SCAN", "program": "dft", "known_error": "In our tests its isomer shifts missed 11 measured ones by 0.06 mm/s on average, of a range of 1.9."}, "notes": ["The parameters are for atoms at rest. Velocities are for the γ ray of 89.4 keV. The coupling is eQVzz, for the excited level's tabulated quadrupole moment Q of +231 mb (Stone, IAEA, INDC(NDS)-0833, 2021). A site's number counts its element's sites in the structure's order.", "The isomer shift is against Ru metal, from the density at the nucleus by a straight line that is fitted to the measured shifts of 11 sites. Four of those are complex ions, which we calculated in salts of our own choice. We haven't compared this nucleus's calculated couplings with measured ones."], "caution": "The crystal's structure or ground state is in some doubt; see the notes after the results.", "values": {"sites": {"Ru1": {"isomer_shift_mm_per_s": -0.39, "quadrupole_coupling_mm_per_s": 0}, "Ru2": {"isomer_shift_mm_per_s": -0.24, "quadrupole_coupling_mm_per_s": 0.41, "Vzz_1e21_V_per_m2": 5.31, "asymmetry": 0, "Vzz_axis": "along ⟨100⟩"}}, "mean_isomer_shift_mm_per_s": -0.26}, "structure": {"cell": {"a": 7.958}, "sites": [["Ti", "8c", 0.25, 0.25, 0.25], ["Ru", "2a", 0, 0, 0], ["Ru", "12d", 0.25, 0, 0.5], ["Ge", "12e", 0.3056, 0, 0]], "relaxed_in": "r²SCAN", "starting_structure": "a guess, made by putting other elements into a known structure and scaling its cell"}, "ground_state": {"method": "r²SCAN", "program": "dft", "energy_above_hull_meV_per_atom": 162, "magnetic_order": "none"}, "notes_on_the_results": {"notes": ["By Löwdin's projections, Ru1's d orbitals hold 7.57 electrons; Ru2's d orbitals hold 7.38 electrons, and dxy + dx²−y² − (dxz + dyz)/2 − dz² is +0.23, with z along the axis of Vzz. These counts move charge from anions to cations, so they compare only between sites with like neighbours, and to about 0.03 electron. A positive imbalance makes Vzz more positive, but uneven p orbitals, which aren't counted, often outweigh it.", "The remaining notes are on the crystal's structure and ground state.", "The ground state's bands, in r²SCAN, touch or overlap only slightly, and that functional can close a real gap."]}, "run_times": {"this_property": ["r²SCAN single point with electric field gradients, 2 runs (17 atoms): 30 s (7×7×7 k-mesh) and 46 s (9×9×9 k-mesh) on 4 vCPUs (Intel Xeon).", "r²SCAN single point (17 atoms, 7×7×7 k-mesh): 41 s on 4 vCPUs (Intel Xeon).", "Together these used 7.8 vCPU-minutes."]}}